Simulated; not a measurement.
{"formula": "Mn2Br3Cl", "space_group": "C2/m", "property": "effective masses", "method": {"name": "r²SCAN+U+rVV10 without spin–orbit coupling or phonons, as the bare bands' conductivity masses, averaged over each edge's carriers at 300 K", "program": "The DFT code and BoltzTraP2 26.3.1", "known_error": "We have no test on magnets, whose masses depend strongly on the functional and the U."}, "notes": ["The layers lie in the bc plane.", "A carrier's mass is the harmonic mean over directions.", "The distance to the next band is the least at one k-point, among the states within 0.1 eV of the edge.", "The moments are held in their order, which a real crystal may have lost at 300 K. Another order, even of nearly the same energy, can halve or double a heavy mass.", "Values are capped at 50 mₑ. A heavier mass is only rough, and the interpolation's noise can make it far too light.", "These masses can depend strongly on the U, and with the same U two codes differed by a quarter in one of our tests. Real carriers in such a crystal may hop as small polarons, which are left out.", "The remaining notes are on the crystal's structure and ground state.", "In our tests on five chlorides and bromides, the gap in r²SCAN with a U was up to 1.5 eV too narrow.", "r²SCAN+U+rVV10 can choose the wrong magnetic order, or give one to a crystal that really has none."], "values": {"electron_mass_mₑ": 1.8, "electron_masses_by_direction_mₑ": {"along b": 1.1, "along c": 1.3, "normal to the bc plane": "over 50"}, "electron_mass_within_layers_mₑ": 1.2, "electron_density_of_states_mass_mₑ": 5.5, "effective_density_of_conduction_states_at_300_K_per_cm3": 3.3e+20, "distance_to_the_next_conduction_band_of_its_spin_eV": 0.0, "hole_mass_mₑ": 1.9, "hole_masses_by_direction_mₑ": {"along b": 0.66, "along c": 11, "normal to the bc plane": "over 50"}, "hole_mass_within_layers_mₑ": 1.2, "hole_density_of_states_mass_mₑ": 3.3, "effective_density_of_valence_states_at_300_K_per_cm3": 1.5e+20, "distance_to_the_next_valence_band_of_its_spin_eV": 0.02}, "structure": {"cell": {"a": 16.499, "b": 3.823, "c": 13.212, "beta": 131.25}, "sites": [["Mn", "4i", 0.2505, 0, 0.3742], ["Mn", "4i", 0.2483, 0, 0.8723], ["Br", "4i", 0.1271, 0, 0.9386], ["Br", "4i", 0.1263, 0, 0.4422], ["Br", "4i", 0.3737, 0, 0.8101], ["Cl", "4i", 0.3587, 0, 0.2979]], "relaxed_in": "r²SCAN+U+rVV10 (U = 1.7 eV on Mn)", "starting_structure": "a calculated one from the Alexandria database"}, "ground_state": {"method": "r²SCAN+U+rVV10", "program": "dft", "energy_above_hull_meV_per_atom": 4, "magnetic_order": "antiferromagnetic"}, "notes_on_the_results": {"notes": ["Electrons: 1.08 mₑ along b, 1.31 along c and 220 normal to the bc plane, with a harmonic mean of 1.77. Within the layers the mass runs from 1.08 mₑ along b to 1.31 along c, with a harmonic mean of 1.19. Their density-of-states mass, with all bands and valleys, is 5.52 mₑ. At the edge's own wavevector, the next band of its spin lies 0.23 eV higher. Among the states within 0.1 eV of the edge, that vertical distance falls to zero.", "Holes: 0.66 mₑ along b, 11.3 along c and 1700 normal to the bc plane, with a harmonic mean of 1.87. Within the layers the mass runs from 0.66 mₑ along b to 11.3 along c, with a harmonic mean of 1.24. Their density-of-states mass, with all bands and valleys, is 3.28 mₑ. At the edge's own wavevector, the next band of its spin lies 0.10 eV lower. Among the states within 0.1 eV of the edge, that vertical distance falls to about 0.02 eV.", "The magnetic cell is twice as large as the crystal's primitive cell. That folds the bands, so the next band can be the same one, brought from another wavevector."]}, "run_times": {"this_property": ["r²SCAN+U+rVV10 single point with band energies, 8 runs (24 atoms, 60 k-points, spin-polarised): from 37 s (bands at 32 k-points) to 2.3 min (bands at 222 k-points) on 16 vCPUs, summing to 9.3 min.", "BoltzTraP2, band interpolation and Boltzmann transport (24 atoms, 22 bands, 602 irreducible k-points): 20 s on 4 vCPUs (AMD EPYC).", "Together these used 2.5 vCPU-hours."]}}